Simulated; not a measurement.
{"formula": "Ca2Au3Ge", "space_group": "Pmm2", "property": "optical response and colour of a metal", "method": {"name": "r²SCAN", "program": "dft", "known_error": "In our tests on 21 metals, its reflectance near 633 nm missed the measured one by 4 percentage points in the median, but by 19 to 28 in copper, TiN and AuAl₂, and in an earlier test by 38 in VN."}, "notes": ["The spectrum is that of independent particles, without local fields or spin–orbit coupling. The free electrons' damping isn't calculated, but taken as 0.1 eV. The transitions between bands are smeared by 0.1 eV, and their lifetimes, which would smooth peaks and dips, are left out.", "r²SCAN puts the filled d bands of Au too high, so any transitions from them begin too low, in a true metal by some tenths of an eV.", "The lowest plasmon is taken as the first energy at which ε₁ rises through zero with an ε₂ under 2, or under 5 if that zero is sharp. The strongest peak of energy loss can lie far higher. Over 8 eV ε₁ often grazes zero, so the plasmon can be many eV wide, and another zero could have counted. Its energy hasn't been tested against measurement."], "values": {"unscreened_plasma_energy_of_free_electrons_eV": 4.96, "least_unscreened_plasma_energy_over_polarisations_eV": 4.61, "polarisation_of_plasmon_and_onset": "along a", "lowest_plasmon_eV": 10.9, "interband_onset_eV": null, "reflectance_percent": {"450 nm": 51, "550 nm": 47, "633 nm": 50, "650 nm": 52}, "permittivity_at_633_nm": {"ε1": -0.5, "ε2": 10}, "dip_in_reflectance": {"wavelength_nm": 540, "reflectance_percent": 47}, "interband_ε2": {"0.5 eV": 11, "0.75 eV": 15, "1 eV": 25, "1.25 eV": 30, "1.5 eV": 20, "2 eV": 11, "3 eV": 7.2, "5 eV": 5.5}, "plasmonic_quality_−ε1/ε2_at_633_nm": 0.05, "colour_CIELAB": {"L*": 75, "a*": 3, "b*": -2, "C*": 4}, "sunlight_absorbed_by_an_opaque_piece_percent": 39, "daylight_through_a_10_nm_film_percent": 43, "width_of_hyperbolic_range_eV": 0.0, "absorption_of_a_small_sphere_in_water_um2_per_um3": {"400 to 700 nm": 22, "700 to 1350 nm": 9.4}, "mean_interband_ε2_from_800_to_2500_nm": 21}, "structure": {"cell": {"a": 3.629, "b": 4.602, "c": 7.923}, "sites": [["Ca", "1a", 0, 0, 0], ["Ca", "1b", 0, 0.5, 0.4776], ["Au", "1c", 0.5, 0, 0.3289], ["Au", "1c", 0.5, 0, 0.6781], ["Au", "1d", 0.5, 0.5, 0.136], ["Ge", "1d", 0.5, 0.5, 0.8116]], "relaxed_in": "r²SCAN", "starting_structure": "a calculated one from the Alexandria database"}, "ground_state": {"method": "r²SCAN", "program": "dft", "energy_above_hull_meV_per_atom": 35, "magnetic_order": "none"}, "notes_on_the_results": {"notes": ["A reflectance is a flat surface's at normal incidence, and the colour is that of its mirror reflection in daylight. They and ε are means over polarisations. The film is free-standing, and the sunlight is AM1.5G. The sphere is far smaller than the wavelength, and a value for a range is a mean over photon energy. The dip is the lowest clear local minimum from 390 to 750 nm, and its place is only rough.", "The crystal is so anisotropic that the film is calculated from the whole tensor of ε, and not from its mean. The film's value is the daylight that passes through flat grains which are much wider than the wavelength, averaged over all their orientations, for unpolarised light that falls face on. A single crystal 10 nm thick would pass 26 to 55%, depending on its orientation. A film whose grains are far smaller than its thickness would pass 36%, by Bruggeman's effective medium. We haven't tested either model of the grains against a measured film, and grains of a size between them can give a value outside both.", "The free electrons' plasma energy is 4.96 eV (5.5 along a, 4.6 along b and 4.7 along c). The plasmon is given for light polarised along a, where the crystal conducts best. That polarisation's ε₁ first rises through zero at 2.01 eV, but with an ε₂ of 3.3 that is too damped to count as a plasmon. With such a loss a zero counts only if its width is under a fifth of its energy, and this one's width is 1.09 eV. The lowest zero that is sharp, or has little loss, is the plasmon at 10.90 eV.", "Up to 8 eV, the mean ε₂ of the transitions between bands has local peaks of 30 at 1.2 eV, 15 at 2.2 eV and 6.5 at 4.4 eV. For light polarised along a, the ε₂ of the transitions between bands is already over 1 at 0.3 eV, the lowest energy that is looked at, so no onset is given. A clear window, in which it stays under 1 just above the plasmon, is looked for only where the plasmon lies under 5 eV.", "At 633 nm, by axis, ε is −0.29 + 3.2i along a, 12 + 19i along b and −13 + 8.4i along c. Depending on the polarisation, it reflects 27% along a, 48% along b and 76% along c, a contrast of 49 points.", "Between 0.5 and 5 eV, a small sphere of it in water absorbs with its most prominent peak at 1.72 eV, where its cross-section for each volume is 33 μm² per μm³ and ε is −3.6 + 2.2i for the polarisation that absorbs most. By 5 eV that cross-section has risen further, to 66. The sphere's plasmon needs ε₁ near −3.5 and a small ε₂.", "From 1.69 eV to 3.42 eV, ε₁ is negative for one polarisation and positive for another, and that is the widest of several such stretches. But to count as hyperbolic it has to be larger in size than ε₂ in both, and no such range is 0.05 eV wide. Within that stretch it comes nearest at 2.98 eV, where ε is 7.0 + 7.2i along a, −9.5 + 9.7i along b and −2.3 + 5.0i along c."]}, "run_times": {"this_property": ["r²SCAN single point with independent-particle optics (6 atoms, 432 k-points, 216-point k-mesh for the optics, 95 bands, k·p interpolation between the k-points): 77 s on 4 vCPUs (AMD EPYC)."]}}